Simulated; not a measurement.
{"material": "Ag₃Sn on 3C-SiC(110)", "family": "contacts to silicon carbide", "design": {"semiconductor": "3C-SiC", "face": "(110)", "contact": "Ag3Sn"}, "name": "Ag₃Sn on 3C-SiC(110)", "semiconductor": "3C-SiC", "semiconductor_face": "(110)", "contact": "Ag3Sn", "contact_structure": "relaxed from COD 9011118", "contact_space_group": "Pmmn", "spin": "none, so any magnetic order is left out", "terminating_element": null, "segregated_element": null, "method": "Periodic cells of alternating semiconductor and contact, each with two interfaces and its own orientation of the contact, which takes the strain. The learned potential PET-MAD chose each cell's endings and arrangement. Our DFT code then relaxed all but the semiconductor's middle in r²SCAN (PAW, 480 eV). A barrier joins r²SCAN's Fermi level to the bulk's HSE06 band edges through the electrostatic potential in that middle, with spin–orbit coupling in the valence edge. It and the interface energy are means of the cell's two interfaces. The interface energy is against the bulk semiconductor and the strained contact, whose strain energy is the learned potential's, at the chemical potentials given, which are in the middle of any range that is left free, and against the pure element for any added atoms. That with no reservoir has each cell at the potentials that favour it least, of those that the two crystals allow. A relaxation has settled once its forces are under 0.12 eV/Å and the next step promises under 0.03 eV, or once they are under 0.35 eV/Å and two steps have gained under 0.03 eV.", "check_against_measurements": {"summary": "This method failed its comparison with measurements on such contacts. Against 8 published barriers of cleanly laid or reacted contacts on bare 6H-SiC, it was 0.39 eV off (root mean square), and 0.18 eV too high on average. Seven more, on oxygen-covered 3C-SiC, were 0.71 eV too low. Over all 15, the difference between two contacts was 0.51 eV off, which is worse than the 0.41 eV of predicting none, and had the right sign in only 12 of 23 pairs that differ by 0.2 eV or more. Most compounds, and interface energies, are unchecked. The calculated gaps are 0.11 to 0.14 eV under the measured ones in Hara's thesis (Kyoto University). So these values are this method's, and aren't known to be a real contact's.", "properties": {}}, "notes": ["with one cell, the barrier is that of the arrangement found, and another search could give a different one", "every interface is clean and at 0 K; the search lets the outer 3 to 4 Å of each crystal mix, which for a reactive metal can take up most or all of the contact, as that may be only 11 Å thick", "the search is short and can miss the lowest arrangement, and the barriers have no image lowering or band bending", "the k-mesh is shifted to leave out the zone's centre, so states at a band's very edge aren't sampled; a negative barrier means that the Fermi level lies in the band, and its size is rough", "VASP supplied the band edges' small steps from the k-mesh to the true extrema, and the spin–orbit shift"], "electron_barrier_eV": 0.6, "hole_barrier_eV": 1.62, "hse06_band_gap_eV": 2.22, "interface_energy_J_per_m2": 2.26, "interface_energy_with_no_reservoir_J_per_m2": 2.27, "values_are": "means over the cells", "cells_without_a_result": 0, "barrier_standard_error_eV": 0.27, "barrier_standard_error_is": "from the 0.27 eV by which such a contact's cells usually scatter", "chemical_potentials_against_the_elements_eV": {"Si": -0.36, "C": -0.36, "Ag": -0.01, "Sn": -0.03}, "cells": [{"contact_face": "(110)", "contact_strains_percent": [2.3, -2.1], "area_angstrom2": 40.2, "formula": "C36Ag19Si36Sn8", "electron_barrier_eV": 0.6, "hole_barrier_eV": 1.62, "interface_energy_J_per_m2": 2.26, "rough_electron_barriers_at_the_semiconductors_upper_and_lower_faces_from_the_field_in_its_middle_eV": [0.68, 0.52], "k_mesh": [6, 4, 1], "largest_force_eV_per_angstrom": 0.078, "relaxation_settled": true, "thickest_mixed_layer_angstrom": 0.0, "contact_atoms": 27, "contact_atoms_over_3.6_angstrom_from_the_semiconductors": 17, "structure_from_the_learned_potential": {"lattice_angstrom": [[3.079, 4.354, 0.0], [-6.157, 4.354, 0.0], [1.486, -0.515, 32.135]], "species": ["Ag", "Ag", "Ag", "Ag", "Ag", "Sn", "Ag", "Sn", "Si", "Si", "C", "C", "C", "Si", "C", "C", "Si", "Si", "C", "Si", "Si", "C", "Si", "C", "Si", "C", "Si", "C", "Si", "C", "Si", "C", "Si", "C", "Si", "C", "Si", "C", "Si", "C", "Si", "C", "Si", "C", "Si", "C", "Si", "C", "Si", "C", "Si", "C", "Si", "C", "Si", "C", "Si", "C", "Si", "C", "Si", "C", "Si", "C", "Si", "C", "Si", "C", "Si", "C", "C", "Si", "Si", "C", "C", "Si", "Si", "C", "C", "Si", "Ag", "Sn", "Sn", "Ag", "Ag", "Ag", "Ag", "Ag", "Ag", "Sn", "Sn", "Ag", "Ag", "Ag", "Ag", "Ag", "Ag", "Sn", "Sn"], "cartesian_positions_angstrom": [[-0.943, 4.492, -13.049], [-3.342, 8.242, -12.95], [-1.817, 1.93, -12.065], [-1.678, 6.596, -11.345], [-4.649, 6.425, -11.15], [-2.954, 4.256, -10.449], [-0.12, 4.524, -10.252], [-0.336, 0.292, -10.154], [-1.538, 6.558, -8.502], [1.512, 2.246, -8.437], [-3.056, 3.219, -8.456], [-0.006, 3.269, -8.422], [-3.083, 7.611, -8.424], [-1.496, 2.191, -8.409], [-4.615, 5.424, -6.96], [-1.546, 5.443, -6.964], [-3.072, 4.348, -6.953], [-0.006, 4.358, -6.932], [1.54, 5.427, -6.905], [0.0, -0.005, -6.905], [-1.539, 6.53, -5.396], [-3.079, 3.268, -5.399], [-4.619, 6.531, -5.391], [-3.077, 7.613, -5.381], [-1.538, 2.182, -5.378], [-0.002, 3.267, -5.386], [-3.079, 4.354, -3.848], [-1.539, 5.442, -3.848], [-6.157, 4.354, -3.848], [-4.618, 5.442, -3.848], [0.0, 4.354, -3.848], [-1.539, 1.088, -3.848], [-1.539, 6.531, -2.309], [-3.079, 3.265, -2.309], [-4.618, 6.531, -2.309], [-3.079, 7.619, -2.309], [-1.539, 2.177, -2.309], [0.0, 3.265, -2.309], [-3.079, 4.354, -0.77], [-1.539, 5.442, -0.77], [-6.157, 4.354, -0.77], [-4.618, 5.442, -0.77], [0.0, 4.354, -0.77], [-1.539, 1.088, -0.77], [-1.539, 6.531, 0.77], [-3.079, 3.265, 0.77], [-4.618, 6.531, 0.77], [-3.079, 7.619, 0.77], [-1.539, 2.177, 0.77], [0.0, 3.265, 0.77], [-3.079, 4.354, 2.309], [-1.539, 5.442, 2.309], [-6.157, 4.354, 2.309], [-4.618, 5.442, 2.309], [0.0, 4.354, 2.309], [-1.539, 1.088, 2.309], [-1.539, 6.531, 3.848], [-3.079, 3.265, 3.848], [-4.618, 6.531, 3.848], [-3.079, 7.619, 3.848], [-1.539, 2.177, 3.848], [0.0, 3.265, 3.848], [-3.077, 4.358, 5.383], [-1.54, 5.447, 5.389], [-6.159, 4.351, 5.401], [-4.618, 5.438, 5.389], [-0.001, 4.358, 5.385], [-1.539, 1.087, 5.388], [-1.543, 2.18, 6.925], [-3.083, 3.262, 6.917], [0.006, 3.245, 6.925], [-4.613, 6.514, 6.94], [-1.536, 6.527, 6.952], [-3.087, 7.615, 6.964], [-1.511, 5.406, 8.446], [0.027, 4.376, 8.427], [-3.046, 4.391, 8.434], [-1.548, 1.11, 8.464], [-4.614, 5.413, 8.473], [-0.006, 0.03, 8.514], [-1.992, 6.772, 10.148], [-2.198, 2.504, 10.168], [1.212, 2.519, 10.225], [-6.06, 4.404, 11.664], [-0.67, 4.801, 11.7], [-3.54, 5.782, 12.474], [-1.499, 2.098, 12.742], [1.064, 3.655, 13.634], [-1.147, 7.218, 13.346], [-1.752, 4.418, 14.405], [0.434, 0.818, 14.45], [-3.258, 6.673, 15.438], [0.68, 5.945, 15.436], [0.19, 3.146, 16.352], [-3.998, 3.821, 16.341], [-1.438, 5.375, 17.373], [2.592, 4.682, 17.207], [-4.111, 6.074, 18.247], [-2.156, 2.637, 18.212]]}, "structure_relaxed_in_r2scan": {"lattice_angstrom": [[3.079, 4.354, 0.0], [-6.157, 4.354, 0.0], [1.471, -0.41, 32.203]], "species": ["Ag", "Ag", "Ag", "Ag", "Ag", "Sn", "Ag", "Sn", "Si", "Si", "C", "C", "C", "Si", "C", "C", "Si", "Si", "C", "Si", "Si", "C", "Si", "C", "Si", "C", "Si", "C", "Si", "C", "Si", "C", "Si", "C", "Si", "C", "Si", "C", "Si", "C", "Si", "C", "Si", "C", "Si", "C", "Si", "C", "Si", "C", "Si", "C", "Si", "C", "Si", "C", "Si", "C", "Si", "C", "Si", "C", "Si", "C", "Si", "C", "Si", "C", "Si", "C", "C", "Si", "Si", "C", "C", "Si", "Si", "C", "C", "Si", "Ag", "Sn", "Sn", "Ag", "Ag", "Ag", "Ag", "Ag", "Ag", "Sn", "Sn", "Ag", "Ag", "Ag", "Ag", "Ag", "Ag", "Sn", "Sn"], "cartesian_positions_angstrom": [[-0.935, 4.474, -13.061], [-3.319, 8.201, -12.958], [-1.808, 1.916, -12.078], [-1.623, 6.617, -11.342], [-4.654, 6.428, -11.152], [-2.901, 4.283, -10.431], [-0.096, 4.484, -10.271], [-0.326, 0.284, -10.149], [-1.553, 6.562, -8.51], [1.497, 2.243, -8.444], [-3.057, 3.224, -8.466], [-0.015, 3.27, -8.415], [-3.096, 7.613, -8.424], [-1.501, 2.193, -8.408], [-4.615, 5.424, -6.954], [-1.548, 5.454, -6.958], [-3.07, 4.348, -6.95], [-0.012, 4.367, -6.93], [1.536, 5.43, -6.901], [-0.005, -0.003, -6.904], [-1.54, 6.534, -5.397], [-3.08, 3.27, -5.394], [-4.62, 6.532, -5.394], [-3.078, 7.614, -5.377], [-1.542, 2.183, -5.379], [-0.004, 3.268, -5.384], [-3.079, 4.354, -3.848], [-1.539, 5.442, -3.848], [-6.157, 4.354, -3.848], [-4.618, 5.442, -3.848], [0.0, 4.354, -3.848], [-1.539, 1.088, -3.848], [-1.539, 6.531, -2.309], [-3.079, 3.265, -2.309], [-4.618, 6.531, -2.309], [-3.079, 7.619, -2.309], [-1.539, 2.177, -2.309], [0.0, 3.265, -2.309], [-3.079, 4.354, -0.77], [-1.539, 5.442, -0.77], [-6.157, 4.354, -0.77], [-4.618, 5.442, -0.77], [0.0, 4.354, -0.77], [-1.539, 1.088, -0.77], [-1.539, 6.531, 0.77], [-3.079, 3.265, 0.77], [-4.618, 6.531, 0.77], [-3.079, 7.619, 0.77], [-1.539, 2.177, 0.77], [0.0, 3.265, 0.77], [-3.079, 4.354, 2.309], [-1.539, 5.442, 2.309], [-6.157, 4.354, 2.309], [-4.618, 5.442, 2.309], [0.0, 4.354, 2.309], [-1.539, 1.088, 2.309], [-1.539, 6.531, 3.848], [-3.079, 3.265, 3.848], [-4.618, 6.531, 3.848], [-3.079, 7.619, 3.848], [-1.539, 2.177, 3.848], [0.0, 3.265, 3.848], [-3.077, 4.36, 5.384], [-1.538, 5.447, 5.386], [-6.159, 4.352, 5.398], [-4.618, 5.438, 5.384], [0.002, 4.359, 5.387], [-1.537, 1.09, 5.387], [-1.54, 2.191, 6.919], [-3.082, 3.271, 6.915], [0.012, 3.25, 6.926], [-4.612, 6.51, 6.933], [-1.534, 6.534, 6.943], [-3.088, 7.615, 6.954], [-1.517, 5.419, 8.438], [0.022, 4.389, 8.426], [-3.042, 4.383, 8.449], [-1.549, 1.12, 8.451], [-4.617, 5.406, 8.472], [-0.021, 0.025, 8.502], [-1.917, 6.781, 10.188], [-2.131, 2.493, 10.154], [1.345, 2.503, 10.204], [-6.071, 4.414, 11.669], [-0.655, 4.752, 11.676], [-3.538, 5.741, 12.507], [-1.566, 2.051, 12.756], [1.058, 3.625, 13.663], [-1.177, 7.226, 13.326], [-1.746, 4.392, 14.373], [0.392, 0.797, 14.454], [-3.246, 6.658, 15.433], [0.628, 5.957, 15.441], [0.198, 3.137, 16.408], [-4.017, 3.87, 16.418], [-1.47, 5.377, 17.37], [2.582, 4.665, 17.211], [-4.101, 6.143, 18.284], [-2.164, 2.584, 18.175]]}}], "run_times": ["structure search with the learned potential PET-MAD (99 atoms): 341 s on 16 vCPUs (Intel Xeon).", "r²SCAN relaxation in our DFT code (99 atoms): 88 s on 16 vCPUs (Intel Xeon).", "r²SCAN single point in our DFT code (99 atoms): 228 s on 16 vCPUs (Intel Xeon)."]}